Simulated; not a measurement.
{"formula": "V4Rh5In", "space_group": "P4/mmm", "property": "orbital make-up of the electronic states", "method": {"name": "r²SCAN, with Löwdin's projections of the states", "program": "our DFT code", "known_error": "In our tests on 61 crystals, our DFT code and VASP agreed within 0.05 eV on a centre and 1 point on a share nine times in ten, but another choice of orbitals often changes a share by 10 to 60% of itself, and typically moves a centre by 0.1 eV, or by 0.3 for an early metal's d and 0.7 for a metal's p."}, "notes": ["Our DFT code projects the states on free atoms' orbitals, made orthogonal by Löwdin's method, and our own script averages over energy, so counts and shares are approximate.", "A shell's centre is the mean energy of the middle 80% of its filled states, over all its element's atoms, and its marks are the means around their 10% and 90% points. Its count includes its share of the bonds, so a formally empty shell has one too.", "Energies are from the Fermi level, and states are counted down to −12 eV, or −17 for V 3d, In 5s and In 5p. A shell may have gaps between its marks, so its centre is a mean and needn't be a level. Weight in a distant band can pull a mark far out, and the centre too.", "Densities of states are of both spins, and are converged to about 5%, except beside narrow peaks and in dips. Those at the Fermi level are averaged over about 0.1 eV, so beside a steep edge they take in its tail.", "The rest of the states lies in shells that aren't named, such as most elements' outer s, or in no orbital, as between the atoms. Most metals' empty p shells aren't projected on, so their neighbours' counts and shares take in part of that weight.", "These states are calculated without spin–orbit coupling, which would split In 5p.", "The remaining notes are on the crystal's structure and ground state.", "r²SCAN can give a metal moments that are too large, or that the real one lacks, and can choose the wrong order."], "caution": "The crystal's structure or ground state is in some doubt; see the notes after the results.", "values": {"filled_shells": {"V 3d": {"electrons_per_atom": 3.7, "centre_eV": -2.26, "lower_mark_eV": -4.7, "upper_mark_eV": -0.3}, "Rh 4d": {"electrons_per_atom": 8.3, "centre_eV": -3.2, "lower_mark_eV": -4.9, "upper_mark_eV": -1.3}, "In 5s": {"electrons_per_atom": 1.0, "centre_eV": -6.93, "lower_mark_eV": -10.1, "upper_mark_eV": -2.2}, "In 5p": {"electrons_per_atom": 2.2, "centre_eV": -4.28, "lower_mark_eV": -8.4, "upper_mark_eV": -1.0}}, "states_at_the_fermi_level_per_eV_per_atom": 0.69, "mean_states_per_eV_per_atom_in_ranges_from_the_fermi_level": {"−1.5 to 0 eV": 0.84, "−0.3 to 0 eV": 0.73, "0 to 0.3 eV": 0.71, "0 to 1.5 eV": 1.23}, "shares_at_the_fermi_level_percent": {"V 3d": 62, "Rh 4d": 27, "In 5p": 2, "the rest": 8}, "states_at_the_fermi_level_per_eV_per_atom_of_its_element": {"V 3d": 1.07, "Rh 4d": 0.37, "In 5s": 0.027, "In 5p": 0.12}}, "structure": {"cell": {"a": 2.815, "c": 17.939}, "sites": [["V", "2g", 0, 0, 0.0983], ["V", "2g", 0, 0, 0.2947], ["Rh", "1c", 0.5, 0.5, 0], ["Rh", "2h", 0.5, 0.5, 0.1948], ["Rh", "2h", 0.5, 0.5, 0.3859], ["In", "1b", 0, 0, 0.5]], "relaxed_in": "r²SCAN", "starting_structure": "a calculated one from the Alexandria database"}, "ground_state": {"method": "r²SCAN", "program": "our DFT code", "energy_above_hull_meV_per_atom": 49, "magnetic_order": "antiferromagnetic", "kind_of_order_is_decided_in_this_method": false}, "notes_on_the_results": {"notes": ["Within 1.5 eV of the Fermi level the density of states, per eV and atom and averaged over about 0.1 eV, is highest (1.66) at +0.65 eV. Within 1.5 eV of the Fermi level it is lowest (0.69) at +0.05 eV.", "The remaining notes are on the crystal's structure and ground state.", "The magnetic order is undecided, since the lowest states are too close to rank with confidence."]}, "run_times": {"this_property": ["Our DFT code, r²SCAN single point with density of states (10 atoms, 507 k-points, 2,116-point k-mesh for the density of states, spin-polarised): 1.8 min on 16 vCPUs (AMD EPYC)."]}}